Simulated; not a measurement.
{"formula": "Ta4Ru5In", "space_group": "P4/mmm", "property": "orbital make-up of the electronic states", "method": {"name": "r²SCAN, with Löwdin's projections of the states", "program": "our DFT code", "known_error": "In our tests on 61 crystals, our DFT code and VASP agreed within 0.05 eV on a centre and 1 point on a share nine times in ten, but another choice of orbitals often changes a share by 10 to 60% of itself, and typically moves a centre by 0.1 eV, or by 0.3 for an early metal's d and 0.7 for a metal's p."}, "notes": ["Our DFT code projects the states on free atoms' orbitals, made orthogonal by Löwdin's method, and our own script averages over energy, so counts and shares are approximate.", "A shell's centre is the mean energy of the middle 80% of its filled states, over all its element's atoms, and its marks are the means around their 10% and 90% points. Its count includes its share of the bonds, so a formally empty shell has one too.", "Energies are from the Fermi level, and states are counted down to −12 eV, or −17 for Ta 5d, In 5s and In 5p. A shell may have gaps between its marks, so its centre is a mean and needn't be a level. Weight in a distant band can pull a mark far out, and the centre too.", "Densities of states are of both spins, and are converged to about 5%, except beside narrow peaks and in dips. Those at the Fermi level are averaged over about 0.1 eV, so beside a steep edge they take in its tail.", "The rest of the states lies in shells that aren't named, such as most elements' outer s, or in no orbital, as between the atoms. Most metals' empty p shells aren't projected on, so their neighbours' counts and shares take in part of that weight.", "These states are calculated without spin–orbit coupling, which would split In 5p and Ta 5d.", "The remaining notes are on the crystal's structure and ground state.", "The magnetic orders were compared without spin–orbit coupling, which is strong on Ru, and can change which is lowest.", "r²SCAN can give a metal moments that are too large, or that the real one lacks, and can choose the wrong order."], "caution": "The crystal's structure or ground state is in some doubt; see the notes after the results.", "structure": {"cell": {"a": 3.182, "c": 15.712}, "sites": [["Ta", "2g", 0, 0, 0.0988], ["Ta", "2g", 0, 0, 0.2984], ["Ru", "1c", 0.5, 0.5, 0], ["Ru", "2h", 0.5, 0.5, 0.1982], ["Ru", "2h", 0.5, 0.5, 0.3906], ["In", "1b", 0, 0, 0.5]], "relaxed_in": "r²SCAN", "starting_structure": "a calculated one from the Alexandria database"}, "values": {"filled_shells": {"Ta 5d": {"electrons_per_atom": 3.7, "centre_eV": -3.78, "lower_mark_eV": -5.8, "upper_mark_eV": -1.1}, "Ru 4d": {"electrons_per_atom": 7.3, "centre_eV": -3.51, "lower_mark_eV": -5.5, "upper_mark_eV": -1.6}, "In 5s": {"electrons_per_atom": 1.0, "centre_eV": -7.34, "lower_mark_eV": -9.6, "upper_mark_eV": -3.6}, "In 5p": {"electrons_per_atom": 2.2, "centre_eV": -4.35, "lower_mark_eV": -7.9, "upper_mark_eV": -1.7}}, "states_at_the_fermi_level_per_eV_per_atom": 0.75, "mean_states_per_eV_per_atom_in_ranges_from_the_fermi_level": {"−1.5 to 0 eV": 0.33, "−0.3 to 0 eV": 0.59, "0 to 0.3 eV": 1.03, "0 to 1.5 eV": 1.25}, "shares_at_the_fermi_level_percent": {"Ta 5d": 47, "Ru 4d": 46, "In 5p": 1, "In 5s": 1, "the rest": 6}, "states_at_the_fermi_level_per_eV_per_atom_of_its_element": {"Ta 5d": 0.88, "Ru 4d": 0.69, "In 5s": 0.043, "In 5p": 0.069}}, "ground_state": {"method": "r²SCAN", "program": "our DFT code", "energy_above_hull_meV_per_atom": 60, "magnetic_order": "ferromagnetic", "kind_of_order_is_decided_in_this_method": false}, "notes_on_the_results": {"notes": ["Within 1.5 eV of the Fermi level the density of states, per eV and atom and averaged over about 0.1 eV, is highest (1.55) at +0.45 eV. Within 1.5 eV of the Fermi level it is lowest (0.18) at −0.95 eV.", "The remaining notes are on the crystal's structure and ground state.", "The magnetic order is undecided, since the lowest states are too close to rank with confidence."]}, "run_times": {"this_property": ["Our DFT code, r²SCAN single point with density of states, 2 runs (10 atoms, 2,205-point k-mesh for the density of states, spin-polarised): 42 s (363 k-points) and 58 s (1,156 k-points) on 16 vCPUs (AMD EPYC)."]}}